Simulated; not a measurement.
{"formula": "AgHg2AlS4", "space_group": "I-42m", "property": "vacancy", "of": {"defect": "Al vacancy", "charge": 0}, "method": {"name": "r²SCAN supercell, relaxed in a fixed cell", "program": "dft", "known_error": "In 25 pure metals the vacancy's energy was 0.3 eV from the measured one on average and up to 1.1 eV off, and five vacancies other than O's in compounds with a gap were 0.2 to 1.1 eV too low; no alloy or metallic compound was checked, and of magnetic compounds only two oxides, whose O vacancies were 0.3 and 0.9 eV too high."}, "notes": ["It is in a supercell of 64 atoms that repeats every 11.7 Å.", "In the compound the chemical potential of Al is at most its element's, and wherever it is lower, the vacancy costs less by as much.", "Only the neutral defect was calculated, though in a crystal with a gap a charged one may cost less.", "The values leave out spin–orbit coupling.", "The remaining notes are on the crystal's structure and ground state.", "r²SCAN puts Cu's and Ag's filled d levels too high, so such a compound's gap is typically 0.6 to 1.1 eV too narrow, and can close."], "values": {"formation_energy_with_its_atom_put_in_its_element_eV": 5.52, "the_same_with_no_atom_moved_eV": 6.71, "element_as": "fcc Al (space group Fm-3m)", "change_of_net_moment_muB": 1.0}, "structure": {"cell": {"a": 5.837, "c": 11.056}, "sites": [["Ag", "2a", 0, 0, 0], ["Hg", "4d", 0, 0.5, 0.25], ["Al", "2b", 0, 0, 0.5], ["S", "8i", 0.2283, 0.2283, 0.3865]], "relaxed_in": "r²SCAN", "starting_structure": "a calculated one, made by putting other elements into a structure from the Materials Project or the Crystallography Open Database and relaxing it with the learned potential PET-OMat"}, "ground_state": {"method": "r²SCAN", "program": "dft", "energy_above_hull_meV_per_atom": 22, "magnetic_order": "none"}, "notes_on_the_results": {"notes": ["Relaxing moves the nearest atoms: 4 S by 0.19 to 0.48 Å inwards. The distances that shorten by 0.4 Å or more, to under 3.6 Å, are 1 S–S from 3.77 to 2.09 Å and 4 Ag–Hg from 4.02 to 3.59 Å.", "The crystal's gap in r²SCAN is 0.87 eV, and the vacancy leaves 1.0 empty states in it, about 0.2 eV above the valence band.", "A learned potential (PET-OMat) gave DFT its first guess. It also pushed the atoms around this vacancy to look for other minima, and the lowest that it reached in that way led DFT to the form that counts. Such a search can miss a still lower one. Three further starting structures for DFT had a new bond between two of the vacancy's anions, or one anion moved into the empty site. Those gave no clearly lower form. Also relaxed: the same site from a starting structure with an anion in the empty site, 0.11 eV higher (its largest move is S's 2.30 Å and its shortest new contact is S–S at 2.06 Å); the same site from a starting structure with bonded anions, 0.13 eV higher (its largest move is S's 0.90 Å and its shortest new contact is S–S at 2.01 Å); the same site from its first guess, 0.61 eV higher (its largest move is Hg's 0.23 Å)."]}, "run_times": {"this_property": ["The learned potential PET-OMat, relaxations of a supercell with a vacancy (63 atoms, 1 defect position): 24 s on 16 vCPUs (AMD EPYC).", "r²SCAN relaxation in a fixed cell, 11 runs (9 k-points): from 40 s (64 atoms, 6 steps) to 3.0 min (63 atoms, spin-polarised, 5 steps) on 16 vCPUs (Intel Xeon), summing to 18 min.", "r²SCAN single point, 14 runs (63 atoms, spin-polarised): from 28 s (9 k-points) to 4.4 min (32 k-points) on 16 vCPUs, summing to 21 min.", "r²SCAN single point (8 atoms, 72 k-points): 10 s on 4 vCPUs (Intel Xeon Platinum 8375C).", "Together these used 11 vCPU-hours.", "Its runs, timed or not, include those on the perfect crystal, but not any shared ones behind its element's energy."]}}